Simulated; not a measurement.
{"formula": "MgSiO3", "space_group": "Pbca", "property": "point defect", "of": {"defect": "N on O's site", "site": ["O", "8c", 0.1674, 0.1969, 0.7213]}, "method": {"name": "r²SCAN supercell at one k-point, searched from several starting structures in PBEsol, relaxed in VASP, given its energies by single points in our DFT code, corrected for its size, and set against HSE06's band edges", "program": "VASP 6.6.1 for the supercells' structures, with our DFT code for their energies, our DFT code for the band edges and the permittivity, and pydefect 0.10.1 for the correction", "known_error": "Twenty-four acceptors' levels were 0.26 eV from measured ones on average, and mostly too deep; formation energies were 0.5 eV off for Schottky and Frenkel pairs, nearly all in halides, and a like calculation of neutral oxygen vacancies was 0.8 eV off. All those tests but the oxygen vacancies' had VASP's energies for the supercells, and not our DFT code's. The cells weren't relaxed again in our DFT code, which would usually change the energies only slightly. A capture's relaxation and emission peak are more sensitive to that."}, "notes": ["The remaining notes are on the crystal's structure and ground state.", "The gap in r²SCAN is typically 20 to 30% too narrow, by our tests."], "caution": "Some of these results are doubtful; see the notes after them.", "structure": {"cell": {"a": 5.174, "b": 18.238, "c": 8.811}, "sites": [["Mg", "8c", 0.1359, 0.1241, 0.1543], ["Mg", "8c", 0.143, 0.1232, 0.5128], ["Si", "8c", 0.0497, 0.7284, 0.6582], ["Si", "8c", 0.2004, 0.0265, 0.8373], ["O", "8c", 0.0327, 0.6833, 0.1596], ["O", "8c", 0.0412, 0.6889, 0.4973], ["O", "8c", 0.1062, 0.5525, 0.6939], ["O", "8c", 0.1674, 0.1969, 0.7213], ["O", "8c", 0.1882, 0.5674, 0.9827], ["O", "8c", 0.1987, 0.5623, 0.3402]], "relaxed_in": "r²SCAN", "starting_structure": "a measured one from the Crystallography Open Database"}, "values": {"host_band_gap_eV": 6.76, "stable_charges": [0, -1], "further_charges_may_be_stable": true, "transition_levels": [{"charges": "0/-1", "above_valence_band_eV": 2.83, "below_conduction_band_eV": 3.94}], "formation_energy_with_fermi_level_at_valence_band_top_eV": {"0": 2.41, "-1": 5.23}, "formation_energy_with_fermi_level_in_mid_gap_eV": 1.85, "growth_for_these_energies": {"favours_the_defect": "most", "chemical_potentials_from_elements_at_0_K_eV": {"N": -1.03, "O": -3.72}, "in_equilibrium_with": ["N₂ gas at 1000 K and 1 bar", "solid Mg₂SiO₄ from the Materials Project", "solid Si₂ON₂ from the Materials Project"]}, "unpaired_electrons": {"0": 1, "-1": 0}, "capture_of_a_carrier": {"charge_before": 0, "captures": "electron", "zero_phonon_line_eV": 3.94, "relaxation_energy_eV": 1.39, "mean_phonon_energy_meV": 90, "huang_rhys_factor": null, "classical_barrier_to_nonradiative_capture_eV": null, "emission_peak_if_radiative_eV": 2.55, "emission_width_at_300_K_eV": 0.86}}, "ground_state": {"method": "r²SCAN", "program": "our DFT code", "energy_above_hull_meV_per_atom": 0, "magnetic_order": "none"}, "notes_on_the_results": {"notes": ["Charges from +1 to −1 were calculated, in a supercell of 160 atoms whose images lie 10.2 Å apart. There, at one mean-value k-point, away from Γ, VASP relaxed nine defect structures with PBEsol, and then, with r²SCAN, the best at each charge that the defect held. A relaxation stops, often at its first step in the second functional, once it is predicted to gain under 4 meV more in the first or 8 meV in the second, and that gain is counted. One that runs out of steps may have up to 50 meV left. The size correction (after Kumagai and Oba) uses a static permittivity of 6.5 to 7.3 by axis. Of three sites it is on the one that is lowest at a charge of −1, by 0.97 and 1.13 eV in PBEsol. Its other charges were started only there, and on another site its levels may differ. Of the six sites that O has, only three were calculated.", "Aligned by the mean electrostatic potential, HSE06's valence-band top lies 0.87 eV below r²SCAN's, and its conduction-band bottom 0.22 eV above r²SCAN's, whose gap is 5.67 eV with the supercell's settings. Unless it is said below, a deep level stays put while those edges move, so its depth changes by that edge's shift.", "The formation energies and levels are from single points in our DFT code with r²SCAN, at the same k-point, on the structures that VASP relaxed: the perfect cell's and the defect's at charges of +1, 0 and −1. The elements' energies are our DFT code's too, as the chemical potentials are. The structures, the spins, the orbitals that decide which states count and the relaxation that follows a capture are VASP's. So are r²SCAN's own gap and band edges above, and the energy by which the perfect crystal traps a carrier, which therefore compares only roughly with the energies here.", "At a charge of −1, it has 2 Si at 1.65 Å and 1 Mg at 2.10 Å, where O had 2 Si at 1.66 Å and 1 Mg at 2.28 Å. At a charge of 0, with one unpaired electron and 74% of the atoms' spin on one N, it has 2 Si at 1.72 to 1.75 Å and 1 Mg at 2.21 Å, where O had 2 Si at 1.66 Å and 1 Mg at 2.28 Å. At a charge of +1, it has 2 Si at 1.72 to 1.75 Å and 1 Mg at 2.22 Å, where O had 2 Si at 1.66 Å and 1 Mg at 2.28 Å.", "At a charge of 0 the defect can capture an electron from the conduction-band bottom, which frees 3.94 eV. The atoms then move, by 1.6 amu^½ Å in mass-weighted distance, and give 1.39 eV to phonons, so the emission peaks at 2.55 eV. Of that relaxation, 0.32 eV is the correction for the cell's size, mostly for the ions' polarisation beyond it. The motion and its forces are only those within the cell. By the forces that set off that motion, the phonons' mean energy is 90 meV. That makes the band 0.83 eV wide at half its height in the cold, and 0.86 eV at 300 K. The classical barrier to capture and the Huang–Rhys factor are too sensitive to the small forces that were left on the initial structure to be given. Any error in HSE06's gap passes into these energies. Stiff modes rule the phonons' mean energy, so a Huang–Rhys factor made from it would be a lower bound. The electron is taken from its band's edge, though by this method it first traps itself in this crystal, by 0.42 eV, which would lower the zero-phonon line by as much. In our tests in GaN, this method's emission peaks were 0.15 to 0.9 eV too low.", "At a charge of +1, but for the move of the valence-band top to HSE06's, holes are bound hardly more deeply than in the perfect crystal, if at all, and may lie on the host. So that charge isn't counted. Whether a charge more positive than 0 is stable isn't known, since that turns on an energy that this method can't give.", "These numbers aren't settled, and are only for information. With the Fermi level at the valence-band top, the formation energy came out at 2.06 eV at a charge of +1. Counted from the valence-band top, the runs put the level (+1/0) at 0.34 eV.", "N₂ and O₂ are taken as no richer than at 1000 K and 1 bar, and all else is at 0 K. With the Fermi level less than 1.53 eV below the conduction-band bottom its energy is below zero, so it would form until it had pushed the Fermi level back.", "Only the nearest neighbours are listed, so longer bonds may be left out. HSE06 often makes so wide a gap too narrow, by a few tenths of an eV or, in the widest, by over 2 eV, so levels may lie further from one edge or both than is given, and one just inside the true gap may be missed. The edges' error also passes into the formation energies of charged states, and of those with a shallow or localised carrier.", "Another form of this crystal is 1 meV per atom lower, so this one may be unstable to a distortion that this supercell can't hold."]}, "run_times": {"this_property": ["Our DFT code, r²SCAN single point (80 atoms, 12 k-points): 13 s on 16 vCPUs (AMD EPYC).", "Our DFT code, r²SCAN single point, 4 runs (160 atoms, 1 k-point): from 51 s to 6.0 min (spin-polarised) on 4 vCPUs (Intel Xeon), summing to 12 min.", "Our DFT code, HSE06 single point (80 atoms, 8 k-points): 2.8 min on 32 vCPUs (AMD EPYC).", "Our DFT code, r²SCAN single point with band energies (80 atoms, 24 k-points, bands at 4 k-points): 19 s on 16 vCPUs (AMD EPYC).", "Our DFT code, r²SCAN DFPT Γ-point phonons, permittivity and Born charges with their ground state (80 atoms, 12 k-points, further k-points of its own for the field's response): 6.1 min on 16 vCPUs (AMD EPYC).", "pydefect, finite-size charge corrections, 10 runs: 2 to 4 s each on 4 vCPUs, summing to 30 s.", "Its runs, timed or not, include those on the perfect crystal, and any on an element, but not those behind its hull of competing phases."]}}